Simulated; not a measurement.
{"formula": "Ag4Au7Zn", "space_group": "P-1", "property": "relaxed structure and formation energy", "method": {"name": "r²SCAN", "program": "dft", "known_error": "On alloys and other crystals with few anions or none in our tests, it missed measured formation enthalpies by 0.05 eV per atom and volumes by 1.5% on average. Its competing phases and elements may have used any of our builds. Put on one zero, their energies agreed within 0.13 meV per atom in nine of ten, but about one magnetic run in fifty ended in another state."}, "notes": ["A learned potential took the relaxation's first steps, and DFT finished it. No distortion of lower symmetry was looked for, except any that an order of spins or orbitals brings, so the crystal may be unstable against one.", "The values with spin–orbit coupling rest on a further run, with no atom moved. All the others leave it out.", "The hull is built from a list of measured and predicted phases of these elements, in the same method. Most of those were relaxed by a learned potential and then loosely by DFT, which in a few left the potential's cell as it was.", "In our tests the cohesive energies of 22 transition metals missed by 0.4 eV per atom on average, and a compound carries its elements' errors in proportion.", "The states at the Fermi level are averaged over about 0.1 eV.", "A label such as Ag1 counts that element's sites, in the structure's order.", "The formation energy is relative to fcc Ag, fcc Au and hcp Zn.", "Our list of phases has no other structure of this formula, so none was compared."], "structure": {"cell": {"a": 5.159, "b": 5.705, "c": 7.544, "alpha": 75.22, "beta": 86.27, "gamma": 87.44}, "sites": [["Ag", "2i", 0.1741, 0.5779, 0.3162], ["Ag", "2i", 0.1755, 0.0757, 0.3345], ["Au", "1a", 0, 0, 0], ["Au", "2i", 0.2588, 0.4194, 0.9914], ["Au", "2i", 0.3199, 0.1833, 0.6716], ["Au", "2i", 0.3323, 0.6962, 0.6391], ["Zn", "1d", 0.5, 0, 0]], "relaxed_in": "r²SCAN", "before_relaxation": {"source": "a calculated one from the Alexandria database", "space_group": "P-1", "cell": {"a": 5.226, "b": 5.725, "c": 7.623, "alpha": 75.85, "beta": 87.6, "gamma": 87.51}, "sites": [["Ag", "2i", 0.1706, 0.5754, 0.3212], ["Ag", "2i", 0.1715, 0.0732, 0.3359], ["Au", "1a", 0, 0, 0], ["Au", "2i", 0.2575, 0.4213, 0.9933], ["Au", "2i", 0.3216, 0.1906, 0.6703], ["Au", "2i", 0.3384, 0.7007, 0.6444], ["Zn", "1d", 0.5, 0, 0]]}}, "values": {"formation_energy_eV_per_atom": -0.036, "energy_above_hull_meV_per_atom": 66, "cohesive_energy_eV_per_atom": 3.11, "band_gap_eV": 0.0, "states_at_fermi_level_per_eV_per_atom": 0.27, "unenhanced_sommerfeld_coefficient_mJ_per_K2_per_mol_of_atoms": 0.63, "density_g_per_cm3": 14.54, "volume_Å3_per_atom": 17.84, "magnetic_order": "none", "formation_energy_with_spin_orbit_eV_per_atom": -0.035, "band_gap_with_spin_orbit_eV": 0.0, "states_at_fermi_level_with_spin_orbit_per_eV_per_atom": 0.28, "dimensions_of_bonding": 3, "is_polar": false, "nearest_neighbours_Å": {"Au–Zn": 2.58, "Au–Au": 2.71, "Ag–Au": 2.82, "Ag–Ag": 2.83}, "neighbours": {"Ag1": "9 Au at 2.82 to 3.32 Å, 3 Ag (1 at 2.83, 1 at 2.88 and 1 at 3.15 Å) and 1 Zn at 3.35 Å", "Ag2": "3 Ag (1 at 2.83, 1 at 2.88 and 1 at 2.95 Å), 8 Au at 2.84 to 3.02 Å and 1 Zn at 3.05 Å", "Au1": "2 Zn at 2.58 Å, 4 Au (2 at 2.78 and 2 at 2.87 Å) and 4 Ag (2 at 2.87 and 2 at 3.07 Å)", "Au2": "1 Zn at 2.64 Å, 5 Au at 2.71 to 3.04 Å and 3 Ag (1 at 2.82, 1 at 2.84 and 1 at 3.32 Å)", "Au3": "1 Zn at 2.64 Å, 5 Au at 2.82 to 3.04 Å and 6 Ag at 2.84 to 3.14 Å", "Au4": "4 Au at 2.74 to 2.88 Å and 6 Ag at 2.86 to 3.06 Å", "Zn": "6 Au (2 at 2.58 and 4 at 2.64 Å) and 4 Ag (2 at 3.05 and 2 at 3.35 Å)"}, "lowest_mixture_of_other_formulas": [{"formula": "AgAu", "space_group": "P4/mmm", "share_of_atoms": 0.667, "formation_energy_eV_per_atom": -0.079, "structure_is_by_analogy": true}, {"formula": "Au3Zn", "space_group": "Cmce", "share_of_atoms": 0.333, "formation_energy_eV_per_atom": -0.149, "structure_is_from": "the Materials Project"}], "energy_above_that_mixture_meV_per_atom": 66}, "notes_on_the_results": {"notes": ["No lower state came from starting with parallel spins."]}, "run_times": {"relaxation_and_ground_state": ["The learned potential PET-MAD, first guess at the structure, which DFT may not use (12 atoms): 12 s on 4 vCPUs (AMD EPYC).", "r²SCAN single point (12 atoms, 48 k-points, spin-polarised): 28 s on 4 vCPUs (Intel Xeon).", "r²SCAN single point, 4 runs (12 atoms): from 10 s (144 k-points, light settings) to 41 s (450 k-points) on 16 vCPUs (Intel Xeon), summing to 96 s.", "r²SCAN relaxation, 2 runs (12 atoms): 33 s (196 k-points, 7 steps) and 84 s (450 k-points, 5 steps) on 16 vCPUs (Intel Xeon).", "r²SCAN single point with band energies (12 atoms, 224 k-points, bands at 562 k-points): 39 s on 16 vCPUs (Intel Xeon).", "r²SCAN single point with density of states (12 atoms, 90 k-points, 720-point k-mesh for the density of states): 24 s on 16 vCPUs (Intel Xeon).", "r²SCAN+SOC single point with density of states (12 atoms, 90 k-points, 720-point k-mesh for the density of states): 2.0 min on 16 vCPUs (Intel Xeon).", "Together these used 1.8 vCPU-hours."]}}